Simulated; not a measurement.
{"material": "amorphous Si₇₆K₂₄ oxide", "family": "silicate glasses and oxynitrides", "design": {"base": "Si", "second": "K", "second_percent": 24, "third": null, "third_percent": 0, "fourth": null, "fourth_percent": 0, "nitrogen": 0}, "nominal_atomic_percent": {"K": 9.09, "O": 62.12, "Si": 28.79}, "method": "One cell of this glass, which learned potentials quenched from the melt and DFT then relaxed. One cell's values scatter about the glass's. Springs kept the hot anions from pairing. So fast a quench leaves more disorder than a real glass has, and the composition may really crystallise or unmix. VASP then calculated the cells in r²SCAN+rVV10 at one k-point, without spin. A cell counts as relaxed if no force is over 0.15 eV/Å. A learned potential proposes how the ions follow a strain or a field, and directions in which it slides are pinned. That can leave one cell's modulus a fifth too high. The moduli are Voigt's averages, an upper bound. Neighbours are counted within 1.32 times the cation's usual distance to its three nearest anions, and their means are over the cations. The mean bond length averages each kind of bond's median. The formation energy is from the elements' crystals and molecules, whose runs had their own cutoff and k-meshes, with no correction. The electrons' responses are plain r²SCAN's. The spectrum is of independent electrons on a finer mesh, with the empty bands raised by HSE06's shift. Tauc's line is fitted where α is 30,000 to 200,000 per cm, and no gap is given where it ends well below the cells' lowest transitions. The index is at 633 nm, from ε∞ in a finite field, with that spectrum's dispersion.", "check_against_measurements": {"summary": "Against measurements on dense films and bulk glasses of oxides and oxynitrides, this method's mean error, and its root-mean-square error in a change, were: density 1% low and 5% (45 cases); Young's modulus 18% low and 21% (29 cases); index 1% high and 3% (34 cases); dielectric constant κ 3% low and 37% (76 cases); Tauc gap 13% low and 23% (31 cases, and 1 with no value). Over amorphous materials of all sorts, they were 1% high and 2% for 50 bond lengths, and 1% high and 13% for 53 coordination numbers. No formation energy or thermal conductivity was compared.", "properties": {"density": {"bar": "met", "least_change_taken_as_resolved": "12%"}, "Young's modulus": {"bar": "missed, with an error in a change of 21% (23% among films), against a bar of 11% and 64% for predicting no change", "least_change_taken_as_resolved": "26%"}, "refractive index": {"bar": "missed, with an error in a change of 4.1% among films, against a bar of 3.5% and 19% for predicting no change", "least_change_taken_as_resolved": "7%"}, "dielectric constant κ": {"bar": "missed, with an error in a change of 37% (45% among films), against a bar of 15% and 90% for predicting no change", "least_change_taken_as_resolved": "57%"}, "Tauc gap": {"bar": "missed, with an error in a change of 23%, against a bar of 9% and 39% for predicting no change", "least_change_taken_as_resolved": "26%"}, "mean bond length": {"bar": "missed, with an error in a change of 2.7% among films, against a bar of 2% and 22% for predicting no change", "least_change_taken_as_resolved": "4%"}, "mean coordination number": {"bar": "missed, with an error in a change of 13% (15% among films), against a bar of 10% and 69% for predicting no change", "least_change_taken_as_resolved": "17%"}}}, "atoms_in_the_cell": {"K": 10, "O": 63, "Si": 29}, "density_g_per_cm3": 2.205, "youngs_modulus_gpa": 39.914, "mean_coordination": 4.564, "mean_bond_length_angstrom": 2.052, "formation_energy_ev_per_atom": -2.865, "static_dielectric_constant": 5.195, "refractive_index": 1.46, "tauc_gap_ev": 6.376, "bulk_modulus_gpa": 25.385, "shear_modulus_gpa": 16.121, "electronic_dielectric_constant": 2.105, "hse06_gap_between_levels_at_gamma_ev": 5.22, "failures": [], "structure_from_the_learned_potential": {"cubic_cell_side_angstrom": 11.978, "positions_angstrom": {"K": [[4.496, 7.372, 3.337], [0.299, 6.524, 9.577], [8.673, 7.013, 2.091], [0.949, 10.877, 4.93], [4.038, 11.774, 8.144], [1.402, 7.745, 6.804], [8.475, 6.025, 6.301], [7.658, 11.531, 0.916], [5.038, 7.723, 8.023], [7.933, 9.839, 6.903]], "O": [[3.478, 3.028, 11.258], [2.827, 5.688, 11.498], [2.644, 11.302, 2.657], [2.659, 9.479, 8.851], [11.421, 5.708, 7.071], [5.197, 6.825, 0.58], [3.923, 7.986, 10.597], [8.685, 1.233, 10.501], [2.82, 0.433, 0.31], [7.764, 7.629, 8.287], [5.376, 9.795, 6.367], [10.677, 3.463, 5.731], [0.157, 11.725, 7.805], [9.969, 1.996, 3.578], [11.595, 3.614, 2.454], [1.672, 3.9, 0.952], [11.12, 1.079, 9.826], [9.429, 3.692, 10.779], [1.287, 3.913, 10.258], [4.16, 10.689, 10.671], [5.972, 1.24, 5.514], [3.631, 2.324, 4.959], [8.446, 1.993, 5.708], [5.621, 3.523, 0.592], [6.797, 6.096, 3.944], [5.636, 2.903, 9.881], [9.476, 6.024, 9.657], [2.887, 6.086, 8.211], [4.866, 10.993, 1.206], [2.961, 3.369, 8.239], [11.463, 9.251, 11.665], [9.559, 8.486, 10.12], [6.609, 3.875, 5.395], [8.947, 3.982, 1.984], [5.121, 4.639, 7.79], [9.797, 3.859, 8.129], [2.085, 9.419, 11.623], [6.705, 2.532, 7.616], [10.536, 10.211, 6.272], [0.611, 11.247, 1.01], [1.671, 1.429, 9.215], [4.816, 0.679, 3.228], [5.345, 5.696, 10.496], [0.812, 11.185, 10.34], [10.744, 0.833, 5.894], [1.335, 1.593, 2.228], [4.538, 4.639, 3.88], [4.799, 10.049, 3.696], [3.773, 11.715, 5.444], [6.652, 3.593, 2.838], [7.713, 2.401, 0.483], [7.471, 4.551, 9.082], [8.972, 9.289, 0.707], [7.452, 7.219, 10.948], [2.022, 3.826, 3.58], [10.205, 2.027, 0.807], [0.334, 3.266, 7.849], [2.921, 9.149, 5.28], [3.051, 4.673, 5.973], [9.497, 11.869, 8.176], [9.721, 10.951, 10.72], [7.376, 5.231, 0.576], [5.206, 1.021, 11.506]], "Si": [[6.946, 2.43, 6.028], [6.205, 4.639, 3.987], [4.162, 6.561, 11.265], [6.458, 6.176, 11.643], [4.248, 11.764, 11.871], [10.68, 11.579, 7.0], [5.055, 2.663, 11.361], [9.839, 9.453, 11.396], [10.129, 2.926, 2.225], [3.304, 3.873, 4.597], [7.213, 3.739, 1.322], [9.06, 4.486, 9.41], [4.221, 10.043, 5.328], [4.288, 11.206, 2.713], [3.473, 4.782, 7.578], [1.175, 3.228, 2.327], [9.981, 2.089, 5.216], [6.171, 3.706, 8.607], [2.341, 4.119, 11.493], [9.089, 2.357, 11.617], [11.12, 4.177, 7.165], [9.723, 0.248, 9.752], [8.484, 7.365, 9.655], [0.71, 10.278, 11.664], [1.812, 0.206, 1.556], [1.534, 3.026, 8.881], [4.548, 1.017, 4.802], [0.478, 0.347, 9.273], [3.126, 9.396, 10.332]]}}, "structure_relaxed_by_dft": {"cubic_cell_side_angstrom": 11.857, "positions_angstrom": {"K": [[4.446, 7.328, 3.207], [0.356, 6.529, 9.5], [8.696, 6.909, 2.098], [0.971, 10.74, 4.878], [4.104, 11.763, 8.082], [1.368, 7.688, 6.754], [8.475, 5.954, 6.168], [7.646, 11.491, 1.076], [4.995, 7.646, 7.903], [7.839, 9.737, 6.771]], "O": [[3.419, 2.984, 11.129], [2.748, 5.637, 11.376], [2.614, 11.118, 2.651], [2.531, 9.436, 8.726], [11.369, 5.634, 6.957], [5.107, 6.803, 0.544], [3.864, 7.912, 10.404], [8.577, 1.288, 10.306], [2.767, 0.408, 0.325], [7.678, 7.527, 8.11], [5.313, 9.771, 6.399], [10.588, 3.391, 5.625], [0.183, 11.529, 7.716], [9.839, 1.89, 3.515], [11.445, 3.578, 2.471], [1.597, 3.837, 0.933], [11.031, 1.099, 9.67], [9.382, 3.719, 10.696], [1.233, 3.838, 10.117], [4.101, 10.589, 10.533], [5.899, 1.218, 5.454], [3.577, 2.347, 4.955], [8.366, 1.926, 5.669], [5.51, 3.519, 0.646], [6.776, 6.058, 3.882], [5.611, 2.908, 9.818], [9.44, 6.028, 9.534], [2.833, 6.011, 8.253], [4.828, 10.841, 1.193], [2.988, 3.299, 8.147], [11.3, 9.091, 11.576], [9.388, 8.527, 9.94], [6.561, 3.858, 5.38], [8.838, 3.937, 1.977], [5.094, 4.64, 7.708], [9.759, 3.811, 8.046], [2.054, 9.29, 11.527], [6.632, 2.487, 7.572], [10.448, 9.997, 6.197], [0.553, 11.094, 1.061], [1.717, 1.351, 9.114], [4.724, 0.709, 3.171], [5.273, 5.619, 10.371], [0.752, 11.046, 10.282], [10.652, 0.746, 5.813], [1.314, 1.556, 2.274], [4.497, 4.645, 3.861], [4.834, 9.969, 3.705], [3.68, 11.605, 5.384], [6.584, 3.515, 2.854], [7.599, 2.401, 0.44], [7.441, 4.541, 8.979], [8.807, 9.189, 0.71], [7.365, 7.16, 10.781], [1.987, 3.841, 3.556], [10.085, 1.976, 0.78], [0.386, 3.15, 7.684], [2.931, 8.997, 5.209], [2.995, 4.71, 5.944], [9.41, 11.675, 8.089], [9.645, 10.924, 10.709], [7.285, 5.207, 0.587], [5.166, 1.013, 11.416]], "Si": [[6.876, 2.395, 5.985], [6.159, 4.611, 3.967], [4.082, 6.501, 11.101], [6.376, 6.143, 11.515], [4.203, 11.634, 11.754], [10.591, 11.372, 6.92], [4.997, 2.648, 11.275], [9.689, 9.381, 11.29], [10.007, 2.865, 2.2], [3.257, 3.892, 4.579], [7.119, 3.717, 1.331], [9.027, 4.481, 9.307], [4.19, 9.946, 5.311], [4.26, 11.076, 2.698], [3.444, 4.757, 7.54], [1.143, 3.193, 2.332], [9.889, 2.006, 5.15], [6.131, 3.699, 8.535], [2.274, 4.065, 11.362], [8.984, 2.361, 11.468], [11.062, 4.102, 7.05], [9.631, 0.265, 9.642], [8.393, 7.327, 9.493], [0.665, 10.126, 11.593], [1.772, 0.171, 1.579], [1.551, 2.942, 8.763], [4.464, 1.028, 4.753], [0.497, 0.297, 9.171], [3.053, 9.316, 10.19]]}}, "run_times": ["melt and quench on the learned potential PET-MAD-S 1.6 (with VASP's single points, to correct its pressure), 6 runs (96 to 102 atoms): 3,376 to 11,395 s each on 4 vCPUs (AMD EPYC, Intel Xeon).", "r²SCAN+rVV10 relaxation in VASP, 6 runs (96 to 102 atoms): 307 to 1,475 s each on 16 vCPUs (AMD EPYC, Intel Xeon).", "r²SCAN response to a field in VASP, 4 runs (99 to 102 atoms): 767 to 1,479 s each on 16 vCPUs (AMD EPYC, Intel Xeon).", "r²SCAN+rVV10 force constants in VASP, 4 runs (99 to 102 atoms): 575 to 967 s each on 16 vCPUs (AMD EPYC, Intel Xeon).", "r²SCAN+rVV10 elastic constants in VASP, 6 runs (96 to 102 atoms): 670 to 1,703 s each on 16 vCPUs (AMD EPYC, Intel Xeon).", "HSE06 levels in VASP, 4 runs (99 to 102 atoms): 154 to 232 s each on 16 vCPUs (AMD EPYC, Intel Xeon).", "r²SCAN optical spectrum in VASP, 4 runs (99 to 102 atoms): 575 to 959 s each on 16 vCPUs (AMD EPYC, Intel Xeon).", "r²SCAN response to a field in VASP (again, by damped steps, as the Born charges had missed their sum rule), 2 runs (99 to 102 atoms): 2,000 to 2,316 s each on 16 vCPUs (AMD EPYC, Intel Xeon)."]}